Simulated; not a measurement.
{"formula": "YbCoB5O10", "space_group": "P2_1/c", "property": "electric field gradients and quadrupole couplings", "method": {"name": "r²SCAN+U (U = 2.3 eV on Co)", "program": "dft", "known_error": "In our tests on 74 crystals, none a known magnet or with a U, 83 quadrupole couplings lay typically 10% from the measured ones, but small ones can be far off, and in four salts with nearly degenerate d orbitals Fe's Mössbauer splittings were mostly 1.6 to 3 times too large."}, "notes": ["The gradients are for atoms at rest. Vzz is the tensor's principal value of largest size. A coupling is the size of eQVzz/h, for the isotope's tabulated quadrupole moment Q (Stone, IAEA, INDC(NDS)-0833, 2021). A site's number counts its element's sites in the structure's order.", "Spin–orbit coupling is left out, which can move the gradients at and beside Yb. In our tests it moved some heavy elements' by next to nothing, and Bi's in Bi₂Se₃ by over half.", "The gradients are those of the magnetic state, whose order, uneven filling of the orbitals or slight distortion can give a site a gradient or an asymmetry that the structure's symmetry forbids. Where it makes a site's atoms differ, the largest is given. An NQR line leaves out the hyperfine field of that order, which would split it.", "The remaining notes are on the crystal's structure and ground state.", "r²SCAN binds trivalent Yb too weakly, by about 0.6 eV for each Yb atom beyond its usual error, and divalent YbCl₂ by 0.4, in our tests against measurement. It also puts Yb's filled 4f levels too high, which narrows the gap of a compound of divalent Yb or closes it.", "Beside the open 4f shell of trivalent Ce, Eu or Yb, the gap in r²SCAN+U usually opens at the 4f levels, and was 4 to 8 times too narrow in our tests on five oxides.", "r²SCAN+U can choose the wrong magnetic order, or give one to a crystal that really has none."], "caution": "Some of these results are doubtful; see the notes after them.", "values": {"sites": {"Yb": {"Vzz_1e21_V_per_m2": null}, "Co": {"Vzz_1e21_V_per_m2": 7.12, "asymmetry": 0.67, "isotope": "59Co", "quadrupole_coupling_size_MHz": 72.3, "highest_NQR_line_MHz": 14.8}, "B1": {"Vzz_1e21_V_per_m2": 0.22, "asymmetry": 0.65, "Vzz_axis": "at 47° to its shortest bond (to O)", "isotope": "11B", "quadrupole_coupling_size_MHz": 0.214, "highest_NQR_line_MHz": 0.114}, "B2": {"Vzz_1e21_V_per_m2": 2.53, "asymmetry": 0.31, "Vzz_axis": "at 88° to its shortest bond (to O)", "isotope": "11B", "quadrupole_coupling_size_MHz": 2.49, "highest_NQR_line_MHz": 1.26}, "B3": {"Vzz_1e21_V_per_m2": -0.28, "asymmetry": 0.53, "Vzz_axis": "at 27° to its shortest bond (to O)", "isotope": "11B", "quadrupole_coupling_size_MHz": 0.278, "highest_NQR_line_MHz": 0.145}, "B4": {"Vzz_1e21_V_per_m2": 0.34, "asymmetry": 0.3, "Vzz_axis": "at 79° to its shortest bond (to O)", "isotope": "11B", "quadrupole_coupling_size_MHz": 0.333, "highest_NQR_line_MHz": 0.169}, "B5": {"Vzz_1e21_V_per_m2": 2.61, "asymmetry": 0.17, "Vzz_axis": "at 90° to its shortest bond (to O)", "isotope": "11B", "quadrupole_coupling_size_MHz": 2.56, "highest_NQR_line_MHz": 1.29}, "O1": {"Vzz_1e21_V_per_m2": 8.28, "asymmetry": 0.5, "isotope": "17O", "quadrupole_coupling_size_MHz": 5.12, "highest_NQR_line_MHz": 1.47}, "O2": {"Vzz_1e21_V_per_m2": 8.35, "asymmetry": 0.67, "isotope": "17O", "quadrupole_coupling_size_MHz": 5.17, "highest_NQR_line_MHz": 1.44}, "O3": {"Vzz_1e21_V_per_m2": 5.28, "asymmetry": 0.84, "isotope": "17O", "quadrupole_coupling_size_MHz": 3.27, "highest_NQR_line_MHz": 0.887}, "O4": {"Vzz_1e21_V_per_m2": 7.97, "asymmetry": 0.74, "isotope": "17O", "quadrupole_coupling_size_MHz": 4.93, "highest_NQR_line_MHz": 1.36}, "O5": {"Vzz_1e21_V_per_m2": -8.12, "asymmetry": 0.83, "isotope": "17O", "quadrupole_coupling_size_MHz": 5.03, "highest_NQR_line_MHz": 1.37}, "O6": {"Vzz_1e21_V_per_m2": -7.36, "asymmetry": 0.99, "isotope": "17O", "quadrupole_coupling_size_MHz": 4.55, "highest_NQR_line_MHz": 1.21}, "O7": {"Vzz_1e21_V_per_m2": 7.72, "asymmetry": 0.47, "isotope": "17O", "quadrupole_coupling_size_MHz": 4.78, "highest_NQR_line_MHz": 1.38}, "O8": {"Vzz_1e21_V_per_m2": 8.18, "asymmetry": 0.42, "isotope": "17O", "quadrupole_coupling_size_MHz": 5.06, "highest_NQR_line_MHz": 1.47}, "O9": {"Vzz_1e21_V_per_m2": -4.52, "asymmetry": 0.8, "isotope": "17O", "quadrupole_coupling_size_MHz": 2.8, "highest_NQR_line_MHz": 0.765}, "O10": {"Vzz_1e21_V_per_m2": -9.88, "asymmetry": 0.7, "isotope": "17O", "quadrupole_coupling_size_MHz": 6.12, "highest_NQR_line_MHz": 1.7}}}, "structure": {"cell": {"a": 8.485, "b": 7.597, "c": 12.191, "beta": 130.05}, "sites": [["Yb", "4e", 0.058, 0.1864, 0.2462], ["Co", "4e", 0.4681, 0.5977, 0.8683], ["B", "4e", 0.0815, 0.6763, 0.5996], ["B", "4e", 0.1503, 0.604, 0.9866], ["B", "4e", 0.2816, 0.0319, 0.0577], ["B", "4e", 0.3334, 0.5709, 0.2492], ["B", "4e", 0.4736, 0.1877, 0.9097], ["O", "4e", 0.024, 0.7336, 0.973], ["O", "4e", 0.1011, 0.113, 0.9235], ["O", "4e", 0.1143, 0.559, 0.8655], ["O", "4e", 0.1828, 0.6998, 0.2212], ["O", "4e", 0.2323, 0.5321, 0.6485], ["O", "4e", 0.3034, 0.5317, 0.117], ["O", "4e", 0.3093, 0.095, 0.7965], ["O", "4e", 0.3319, 0.6229, 0.5089], ["O", "4e", 0.4178, 0.1527, 0.4283], ["O", "4e", 0.4614, 0.1471, 0.144]], "relaxed_in": "r²SCAN+U (U = 2.3 eV on Co)", "starting_structure": "a measured one from the Crystallography Open Database"}, "ground_state": {"method": "r²SCAN+U", "program": "dft", "energy_above_hull_meV_per_atom": 2, "magnetic_order": "antiferromagnetic", "kind_of_order_is_decided_in_this_method": false}, "notes_on_the_results": {"notes": ["In 10²¹ V/m², Vzz comes out as −17.4 (asymmetry 0.90) at Yb. That isn't given as a value, since the f shell may be partly filled, and this calculation can't be relied on for which of its orbitals are filled.", "By Löwdin's projections, B2's p orbital along the axis of Vzz holds 0.52 electrons, and the two across it 0.63 each on average; B4's p orbital along the axis of Vzz holds 0.58 electrons, and the two across it 0.59 each on average; B5's p orbital along the axis of Vzz holds 0.52 electrons, and the two across it 0.63 each on average. These counts move charge from anions to cations, so they compare only between sites with like neighbours, and to about 0.03 electron. In our tests an imbalance of under 0.2 electron followed the gradient poorly.", "Where the asymmetry is near 1, Vzz's sign and axis say little.", "The remaining notes are on the crystal's structure and ground state.", "The magnetic order is undecided, since the lowest states are too close to rank with confidence.", "The gap depends on the order: in r²SCAN+U and on the same k-points, another state, with a net moment of 2.0 μB per formula unit, has a gap that is 0.07 eV narrower.", "The electrons with a U may settle in several states, and this is the lowest that a search found in this cell.", "The ground state's band edges weren't searched for again with spin–orbit coupling, so its gap with that may be too wide."]}, "run_times": {"this_property": ["r²SCAN+U single point with electric field gradients (68 atoms, 72 k-points, spin-polarised): 8.9 min on 16 vCPUs (AMD EPYC).", "r²SCAN+U single point (68 atoms, 72 k-points, spin-polarised): 12 min on 16 vCPUs (AMD EPYC).", "Together these used 5.6 vCPU-hours."]}}